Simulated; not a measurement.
{"formula": "In5As3Se3", "space_group": "Pmm2", "property": "Raman spectrum", "method": {"name": "harmonic modes at Γ, from force constants by displacements in r²SCAN+rVV10, and Born charges and Raman tensors by perturbation theory in r²SCAN, with Placzek's formula for a powder's areas at 532 nm and 300 K, off resonance", "program": "The DFT code, with our own scripts for the modes, their symmetries and their areas", "known_error": "In our tests on 40 insulators, half of 110 measured Raman lines were met within 1.4%, and nine in ten within 7%."}, "notes": ["Strongest means of largest area. Widths aren't calculated, and a narrow line may stand taller.", "Only a few kinds of bond are examined in naming a mode's motion, so it may also stretch others.", "Stability away from Γ wasn't calculated."], "caution": "Some of these results are doubtful; see the notes after them.", "structure": {"cell": {"a": 4.221, "b": 12.622, "c": 5.993}, "sites": [["In", "1a", 0, 0, 0], ["In", "2g", 0, 0.3454, 0.0093], ["In", "2h", 0.5, 0.1721, 0.5038], ["As", "1c", 0.5, 0, 0.2573], ["As", "2g", 0, 0.1735, 0.7608], ["Se", "1b", 0, 0.5, 0.7416], ["Se", "2h", 0.5, 0.351, 0.2812]], "relaxed_in": "r²SCAN+rVV10", "starting_structure": "a calculated one, made by putting other elements into a structure from the Materials Project or the Crystallography Open Database and relaxing it with the learned potential PET-OMat"}, "values": {"lines_allowed_by_symmetry": 30, "strongest_line_cm-1": null, "strongest_line_percent_of_area": null, "strongest_line_efficiency_1e-9_per_cm_per_sr": null, "total_efficiency_1e-9_per_cm_per_sr": null, "lines": [{"frequency_cm-1": 30, "symmetry": "B1", "area_percent_of_strongest": null, "kinetic_energy_and_motion": "Se 91%"}, {"frequency_cm-1": 30, "symmetry": "A2", "area_percent_of_strongest": null, "kinetic_energy_and_motion": "In 63%, Se 23%"}, {"frequency_cm-1": 42, "symmetry": "B2", "area_percent_of_strongest": null, "kinetic_energy_and_motion": "In 57%, Se 31%"}, {"frequency_cm-1": 45, "symmetry": "B1", "area_percent_of_strongest": null, "kinetic_energy_and_motion": "In 67%, As 17%, Se 16%"}, {"frequency_cm-1": 51, "symmetry": "B1", "area_percent_of_strongest": null, "kinetic_energy_and_motion": "In 69%, As 28%"}, {"frequency_cm-1": 54, "symmetry": "B2", "area_percent_of_strongest": null, "kinetic_energy_and_motion": "In 68%, As 18%"}, {"frequency_cm-1": 54, "symmetry": "A2", "area_percent_of_strongest": null, "kinetic_energy_and_motion": "In 70%, As 21%"}, {"frequency_cm-1": 60, "symmetry": "A1", "area_percent_of_strongest": null, "kinetic_energy_and_motion": "In 63%, Se 21%, As 17%"}, {"frequency_cm-1": 78, "symmetry": "A1", "area_percent_of_strongest": null, "kinetic_energy_and_motion": "Se 47%, In 45%"}, {"frequency_cm-1": 80, "symmetry": "B2", "area_percent_of_strongest": null, "kinetic_energy_and_motion": "In 65%, Se 19%, As 15%"}, {"frequency_cm-1": 88, "symmetry": "A1", "area_percent_of_strongest": null, "kinetic_energy_and_motion": "In 64%, Se 26%"}, {"frequency_cm-1": 110, "symmetry": "B2", "area_percent_of_strongest": null, "kinetic_energy_and_motion": "In 47%, Se 38%"}, {"frequency_cm-1": 142, "symmetry": "A1", "area_percent_of_strongest": null, "kinetic_energy_and_motion": "Se 46%, In 39%, As 15%"}, {"frequency_cm-1": 165, "symmetry": "B2", "area_percent_of_strongest": null, "kinetic_energy_and_motion": "In 54%, Se 41%"}, {"frequency_cm-1": 167, "symmetry": "B1", "area_percent_of_strongest": null, "kinetic_energy_and_motion": "Se 67%, In 33%; stretches In–Se"}, {"frequency_cm-1": 167, "symmetry": "A2", "area_percent_of_strongest": null, "kinetic_energy_and_motion": "Se 67%, In 33%; stretches In–Se"}, {"frequency_cm-1": 170, "symmetry": "A1", "area_percent_of_strongest": null, "kinetic_energy_and_motion": "In 83%"}, {"frequency_cm-1": 189, "symmetry": "B2", "area_percent_of_strongest": null, "kinetic_energy_and_motion": "Se 57%, As 22%, In 20%; stretches In–Se"}, {"frequency_cm-1": 194, "symmetry": "A1", "area_percent_of_strongest": null, "kinetic_energy_and_motion": "As 53%, Se 42%"}, {"frequency_cm-1": 207, "symmetry": "B2", "area_percent_of_strongest": null, "kinetic_energy_and_motion": "As 55%, In 32%; stretches In–As"}, {"frequency_cm-1": 213, "symmetry": "A1", "area_percent_of_strongest": null, "kinetic_energy_and_motion": "As 48%, In 30%, Se 22%; stretches In–As and In–Se"}, {"frequency_cm-1": 216, "symmetry": "A1", "area_percent_of_strongest": null, "kinetic_energy_and_motion": "As 50%, In 37%; stretches In–As"}, {"frequency_cm-1": 219, "symmetry": "B1", "area_percent_of_strongest": null, "kinetic_energy_and_motion": "As 63%, In 37%; stretches In–As"}, {"frequency_cm-1": 220, "symmetry": "A2", "area_percent_of_strongest": null, "kinetic_energy_and_motion": "As 65%, In 34%; stretches In–As"}, {"frequency_cm-1": 222, "symmetry": "B1", "area_percent_of_strongest": null, "kinetic_energy_and_motion": "As 67%, In 33%; stretches In–As"}, {"frequency_cm-1": 223, "symmetry": "B2", "area_percent_of_strongest": null, "kinetic_energy_and_motion": "As 47%, In 35%, Se 18%; stretches In–As"}, {"frequency_cm-1": 227, "symmetry": "A1", "area_percent_of_strongest": null, "kinetic_energy_and_motion": "In 43%, Se 33%, As 24%; stretches In–Se and In–As"}, {"frequency_cm-1": 230, "symmetry": "B2", "area_percent_of_strongest": null, "kinetic_energy_and_motion": "As 71%, In 29%; stretches In–As"}, {"frequency_cm-1": 236, "symmetry": "A1", "area_percent_of_strongest": null, "kinetic_energy_and_motion": "As 50%, In 37%; stretches In–As"}, {"frequency_cm-1": 242, "symmetry": "B2", "area_percent_of_strongest": null, "kinetic_energy_and_motion": "Se 45%, In 37%, As 19%; stretches In–Se"}], "optical_modes_by_where_symmetry_allows_them": {"Raman": "4A2", "Raman and infrared": "10A1 + 6B1 + 10B2"}, "mean_electronic_permittivity": 9.13}, "ground_state": {"method": "r²SCAN+rVV10", "program": "dft", "energy_above_hull_meV_per_atom": 15, "magnetic_order": "none"}, "notes_on_the_results": {"notes": ["In r²SCAN+rVV10 the least direct gap is only 0.40 eV, under our limit of 0.7 eV, below which a response of third order depends strongly on the gap, and may not be converged. So the lines' areas are unsettled, and nothing that rests on them counts as a value.", "Its lines under 50 cm⁻¹ aren't counted among the strongest, in the shares or in the efficiencies. They lie close to the laser's own line, and their areas go nearly as the inverse square of an unsure frequency. As calculated, and in percent of the strongest line above 50 cm⁻¹, those areas are 8 at 30, under 1 at 30, 13 at 42 and under 1 at 45 cm⁻¹.", "By the unsettled areas, the line of largest area above 50 cm⁻¹, at 78 cm⁻¹ and of symmetry A1, has an efficiency of 11288 × 10⁻⁹ per cm and steradian, and 55% of the area of all the transverse lines above 50 cm⁻¹. Together, they have 20399 × 10⁻⁹ per cm and steradian.", "In the vibration at 78 cm⁻¹, with the largest move of an atom taken as 0.1 Å, the first-order changes of length include +0.01 to +0.03 Å for In–As (2.61 to 2.63 Å long).", "For the three strongest lines above 50 cm⁻¹ by the unsettled areas, the sites with at least 15% of the kinetic energy are: Se2 (45%), In3 (23%) and In2 (18%) in the A1 line at 78 cm⁻¹; In2 (34%) and Se1 (27%) in the A1 line at 227 cm⁻¹; Se2 (38%) and In3 (24%) in the A1 line at 142 cm⁻¹. An element's sites are numbered in the structure's order.", "With a least direct gap of only 0.40 eV in r²SCAN+rVV10, the Raman strengths are rough, and in our test a gap of 1.2 eV gave ZnO the wrong strongest line. They grow fast as a gap narrows, so any error in the gap shows in them, and a laser of 2.33 eV that is near the real gap, or above it, gives other strengths, by resonance.", "Polar modes are given at their transverse frequencies, with only the Raman area that is scattered within about 15 cm⁻¹ of those. Their longitudinal and oblique waves scatter at other frequencies, up to 248 cm⁻¹, and are left out of the lines, the total and the shares.", "The remaining notes are on the crystal's structure and ground state.", "In r²SCAN+rVV10, a gap as narrow as this crystal's is often half the real one, or less."]}, "run_times": {"this_property": ["r²SCAN+rVV10 finite-difference Γ-point phonons with their ground state (11 atoms, 150 k-points): 3.2 min on 16 vCPUs (AMD EPYC).", "r²SCAN DFPT permittivity and Born charges with their ground state (11 atoms, 150 k-points, further k-points of its own for the field's response): 82 s on 16 vCPUs (AMD EPYC).", "r²SCAN DFPT Raman tensors and χ⁽²⁾ with their ground state (11 atoms, 48 k-points, 364-point k-mesh for the density and further k-points of its own for the field's response): 25 min on 16 vCPUs (AMD EPYC).", "Together these used 7.9 vCPU-hours."]}}